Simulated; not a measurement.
{"material": "amorphous Al₀.₉Si₀.₁O₁.₅₅ on monolayer WS₂", "family": "amorphous insulators on monolayer channels", "design": {"channel": "WS2", "host": "Al", "guest": "Si", "share": 0.1, "nitrogen": 0}, "what": "one periodic stack of amorphous Al₀.₉Si₀.₁O₁.₅₅ and monolayer WS₂, with two interfaces", "formula": "Al48W12H8O86S24Si5", "method": "A stack is periodic, with one perfect trigonal prismatic sheet of 12 formula units between the two faces of a film of the insulator. The film was melted and quenched alone by the learned potential PET-MAD, with every mass set to 25 u, and four hydrogens on each face, which extra anions balance (two H₂O in an oxide). Restraints kept it within 21 Å, the anions apart, and each hydrogen on an anion near its face. That potential, with D3's dispersion, laid the sheet on the film and set the stack's height. Then r²SCAN+rVV10 relaxed its atoms for up to about eight steps at Γ, and r²SCAN at one other k-point lined up the sheet and the film's middle by the potentials at their atoms. The insulator's edges are medians over 6 cells of the glass alone, which PET-MAD quenched and r²SCAN relaxed. They are from PBE0 with 1/ε∞ of exact exchange, in one snapshot of PET-MAD's zero-point and 300 K vibrations. The sheet is cut from the 2H crystal, as r²SCAN+rVV10 relaxes that. Its edges are the free sheet's in HSE06, each moved as spin–orbit coupling moves r²SCAN's. The code is our DFT code, but for the crystal, the spin–orbit shifts and the glass's ε∞, which are VASP's.", "check_against_measurements": {"summary": "This method failed its check, against 20 barriers for holes by photoemission on MoS₂ and WS₂ of one or more layers. A change of insulator was 1.31 eV off (root mean square), where 0.5 was allowed and predicting no change gives 1.28. The values were 1.0 eV off, and the worst, one each of TiO₂ and ZnO, 2.5 eV. Three changes of channel on silica were 0.95 eV off, against 0.57. Six conduction edges by internal photoemission were from 0.4 eV too low to 1.4 eV too high. These figures are from before hydrogen was tethered to the anions in the melt. The channel's gap, which the barrier for electrons subtracts, is unchecked, as are the density, the permittivity and the bonds.", "properties": {}}, "caveats": ["The barriers rest on the dipoles of the film's faces, which the potential and the assumed amount of hydrogen set, and the standard errors leave that out. The potential feels no long-range field, and nothing keeps a film unpolarised. So a stack's barriers are for the film's middle, between faces whose own can differ by 2 eV. An insulator that is grown on a sheet may meet it quite differently, and its screening of the sheet's gap isn't included.", "A stack has a gap if r²SCAN gives it over 0.3 eV at its one k-point. The others are averaged in, and the mean is unsound if they are the majority.", "By our own rule, a cell is partly crystallised if its cations' strongest Bragg peak is over half a perfect crystal's. Glassy ones have 0.15 to 0.4 of it, and some lie between.", "The hybrid's gaps of these glasses can miss those of real films by about 2 eV either way. Silica's is 9.9 eV against a measured 8.9 (Afanas'ev and Stesmans, 2000).", "The quick quench leaves defects in some films, such as molecules of water, or silicon with under four anions."], "against_photoemission": "This very pair wasn't compared. In the check's Al₂O₃ on monolayer WS₂, the barrier for holes is 0.32 eV above one group's measured value. This design may miss by another amount.", "this_stack": {"electron_barrier_ev": 1.217, "hole_barrier_ev": 4.195, "r2scan_gap_at_one_k_point_ev": 2.29}, "mean_of_all_stacks": {"electron_barrier_ev": 1.955, "hole_barrier_ev": 3.457, "percent_with_a_gap": 93.75}, "partly_crystallised": false, "strongest_bragg_peak_of_the_cations": 0.171, "closest_pair_across_without_hydrogen": {"atoms": "S–O", "angstrom": 2.95}, "hydrogens_on_no_anion": 0, "oxygens_with_two_or_more_hydrogens": 0, "silicons_with_under_four_anions": 0, "quench_ps": 13.8, "structure_from_learned_potential": {"lattice_angstrom": [[10.97, 0.0, 0.0], [-5.485, 9.5, 0.0], [0.0, 0.0, 24.793]], "sites_fractional": [["W", 0.1576, 0.684, 0.0629], ["S", 0.8223, 0.349, 0.0004], ["S", 0.8256, 0.3498, 0.1267], ["W", 0.3244, 0.0167, 0.065], ["S", 0.9903, 0.6839, 0.0006], ["S", 0.9915, 0.683, 0.127], ["W", 0.1579, 0.1834, 0.0638], ["S", 0.8244, 0.8491, 0.001], ["S", 0.8236, 0.8503, 0.1273], ["W", 0.324, 0.517, 0.0633], ["S", 0.9924, 0.1825, 0.9997], ["S", 0.9918, 0.185, 0.126], ["W", 0.4906, 0.8503, 0.0634], ["S", 0.1586, 0.5173, 0.9994], ["S", 0.1562, 0.5172, 0.1246], ["W", 0.4912, 0.351, 0.0656], ["S", 0.1584, 0.0161, 0.0019], ["S", 0.1575, 0.0177, 0.1276], ["W", 0.6578, 0.6834, 0.0642], ["S", 0.3261, 0.3499, 0.0014], ["S", 0.3229, 0.3512, 0.1272], ["W", 0.8255, 0.0169, 0.0636], ["S", 0.4917, 0.6837, 0.0006], ["S", 0.4902, 0.6845, 0.1261], ["W", 0.6578, 0.1836, 0.0645], ["S", 0.3253, 0.8526, 0.0006], ["S", 0.3244, 0.8489, 0.1269], ["W", 0.8246, 0.5165, 0.064], ["S", 0.4894, 0.1854, 0.0033], ["S", 0.4919, 0.1836, 0.1281], ["W", 0.9906, 0.8496, 0.0644], ["S", 0.6566, 0.5158, 0.0015], ["S", 0.6592, 0.5181, 0.1274], ["W", 0.9908, 0.3499, 0.0624], ["S", 0.6583, 0.0169, 0.0013], ["S", 0.6581, 0.0163, 0.1266], ["Al", 0.178, 0.3333, 0.3447], ["Al", 0.1338, 0.1658, 0.8685], ["O", 0.6669, 0.4818, 0.6561], ["O", 0.7734, 0.4354, 0.7431], ["O", 0.5256, 0.937, 0.5512], ["O", 0.0762, 0.4068, 0.327], ["Al", 0.6123, 0.0809, 0.3134], ["O", 0.8425, 0.5459, 0.3495], ["O", 0.1704, 0.1119, 0.6174], ["O", 0.4591, 0.2302, 0.7191], ["Al", 0.8864, 0.4182, 0.6969], ["O", 0.4609, 0.8752, 0.8423], ["O", 0.9222, 0.7042, 0.5583], ["O", 0.9315, 0.401, 0.5222], ["Al", 0.4649, 0.7445, 0.8051], ["O", 0.0572, 0.229, 0.6806], ["Si", 0.3132, 0.136, 0.5859], ["Al", 0.6021, 0.1299, 0.5424], ["Al", 0.8495, 0.1142, 0.677], ["O", 0.5673, 0.5305, 0.7386], ["O", 0.4872, 0.7918, 0.7352], ["O", 0.989, 0.071, 0.8253], ["Al", 0.8806, 0.3622, 0.5941], ["Al", 0.8002, 0.9976, 0.8097], ["Al", 0.8631, 0.5965, 0.7856], ["O", 0.0226, 0.6257, 0.4406], ["O", 0.2849, 0.9297, 0.418], ["Al", 0.908, 0.1011, 0.294], ["O", 0.0578, 0.1908, 0.5276], ["Al", 0.7051, 0.6519, 0.6883], ["O", 0.2688, 0.8533, 0.5117], ["O", 0.6892, 0.2954, 0.5788], ["O", 0.8626, 0.0748, 0.7442], ["O", 0.8656, 0.9348, 0.2766], ["O", 0.6363, 0.1282, 0.2467], ["O", 0.9482, 0.4747, 0.2524], ["Al", 0.4361, 0.4631, 0.5481], ["O", 0.5006, 0.2955, 0.2478], ["O", 0.4284, 0.3097, 0.5886], ["Al", 0.2021, 0.2111, 0.4862], ["O", 0.5263, 0.1266, 0.8012], ["O", 0.6816, 0.9605, 0.6582], ["O", 0.5025, 0.5492, 0.2227], ["Al", 0.1911, 0.5344, 0.56], ["Al", 0.0166, 0.9483, 0.6516], ["Si", 0.0413, 0.4005, 0.2622], ["O", 0.2612, 0.1085, 0.5232], ["O", 0.7362, 0.5791, 0.8375], ["O", 0.3002, 0.3536, 0.2934], ["O", 0.0628, 0.3683, 0.5931], ["Al", 0.1241, 0.8654, 0.7266], ["O", 0.3113, 0.6975, 0.4062], ["O", 0.6224, 0.5343, 0.5472], ["O", 0.3265, 0.3906, 0.4942], ["Al", 0.7091, 0.793, 0.4186], ["Al", 0.9823, 0.6097, 0.2968], ["O", 0.1816, 0.6794, 0.5885], ["O", 0.5734, 0.1925, 0.3558], ["Al", 0.9342, 0.2402, 0.5072], ["O", 0.8088, 0.704, 0.7512], ["Al", 0.3364, 0.5643, 0.4418], ["O", 0.2938, 0.9559, 0.7466], ["O", 0.7463, 0.4134, 0.4358], ["O", 0.0494, 0.7038, 0.7625], ["O", 0.4667, 0.5817, 0.8246], ["Si", 0.5262, 0.9025, 0.6878], ["O", 0.8436, 0.798, 0.6504], ["Al", 0.3525, 0.5143, 0.2577], ["O", 0.5066, 0.1387, 0.4901], ["Al", 0.1022, 0.5843, 0.7863], ["Al", 0.7802, 0.6955, 0.5256], ["Al", 0.5987, 0.3961, 0.7199], ["Si", 0.4475, 0.0891, 0.7438], ["Al", 0.4063, 0.2776, 0.3059], ["O", 0.0495, 0.1516, 0.3422], ["O", 0.3751, 0.0348, 0.5992], ["Al", 0.0481, 0.1294, 0.7542], ["Al", 0.6645, 0.9354, 0.5166], ["O", 0.7285, 0.0857, 0.8419], ["Si", 0.5642, 0.0425, 0.8467], ["Al", 0.8416, 0.7905, 0.3104], ["Al", 0.622, 0.4068, 0.5929], ["O", 0.066, 0.9937, 0.7216], ["O", 0.1849, 0.3129, 0.7713], ["O", 0.2207, 0.5754, 0.4911], ["Al", 0.7371, 0.8557, 0.6193], ["O", 0.4128, 0.8072, 0.64], ["O", 0.8011, 0.712, 0.4546], ["O", 0.2153, 0.0706, 0.8744], ["O", 0.5397, 0.1084, 0.9018], ["Al", 0.8098, 0.0805, 0.407], ["O", 0.6876, 0.7128, 0.3523], ["Al", 0.3222, 0.7337, 0.3354], ["Al", 0.3791, 0.0311, 0.3613], ["O", 0.7687, 0.1209, 0.5351], ["O", 0.7253, 0.8278, 0.5468], ["Al", 0.4146, 0.6412, 0.6449], ["Al", 0.9061, 0.4362, 0.4536], ["O", 0.2087, 0.3418, 0.8779], ["Al", 0.6426, 0.6444, 0.7967], ["O", 0.2982, 0.5153, 0.6846], ["Al", 0.0517, 0.015, 0.3813], ["O", 0.9481, 0.2329, 0.247], ["O", 0.7664, 0.0895, 0.3397], ["O", 0.1586, 0.7052, 0.315], ["O", 0.8785, 0.9661, 0.4088], ["O", 0.4097, 0.6363, 0.3143], ["O", 0.9129, 0.0374, 0.6221], ["Al", 0.027, 0.6889, 0.6067], ["O", 0.5387, 0.0496, 0.7023], ["Al", 0.3457, 0.8586, 0.5779], ["O", 0.1932, 0.4827, 0.2315], ["O", 0.5253, 0.6473, 0.4314], ["Al", 0.9031, 0.6703, 0.406], ["O", 0.8332, 0.2617, 0.659], ["O", 0.2944, 0.1104, 0.3332], ["O", 0.17, 0.1107, 0.4312], ["Al", 0.1547, 0.3924, 0.714], ["Al", 0.2854, 0.4515, 0.8235], ["Al", 0.4981, 0.566, 0.3622], ["O", 0.9777, 0.828, 0.3636], ["O", 0.2568, 0.5969, 0.8067], ["O", 0.3635, 0.5589, 0.5792], ["O", 0.9285, 0.5158, 0.6351], ["Al", 0.6705, 0.3845, 0.3714], ["O", 0.4445, 0.9279, 0.3291], ["O", 0.9039, 0.2541, 0.4384], ["Al", 0.2137, 0.737, 0.4527], ["O", 0.9533, 0.5239, 0.8306], ["O", 0.6676, 0.9353, 0.4468], ["O", 0.6745, 0.8179, 0.8091], ["O", 0.8985, 0.7008, 0.2646], ["Al", 0.0683, 0.2047, 0.6047], ["O", 0.0381, 0.4542, 0.7337], ["O", 0.3039, 0.4383, 0.3924], ["O", 0.0935, 0.8322, 0.6542], ["Al", 0.3301, 0.0203, 0.4797], ["O", 0.5924, 0.6928, 0.6465], ["O", 0.5325, 0.4188, 0.3531], ["H", 0.9205, 0.736, 0.2282], ["H", 0.7323, 0.184, 0.2342], ["H", 0.5497, 0.2439, 0.2414], ["H", 0.5206, 0.471, 0.2224], ["H", 0.7115, 0.5315, 0.8717], ["H", 0.3054, 0.1008, 0.8907], ["H", 0.9031, 0.4311, 0.8462], ["H", 0.5823, 0.0914, 0.9328]]}, "structure_after_r2scan": {"lattice_angstrom": [[10.97, 0.0, 0.0], [-5.485, 9.5, 0.0], [0.0, 0.0, 24.793]], "sites_fractional": [["W", 0.1582, 0.7513, 0.056], ["S", 0.8248, 0.4173, 0.9923], ["S", 0.825, 0.4183, 0.1193], ["W", 0.3247, 0.085, 0.0553], ["S", 0.9921, 0.7515, 0.9923], ["S", 0.9912, 0.7518, 0.119], ["W", 0.1588, 0.2527, 0.0557], ["S", 0.8245, 0.9184, 0.9925], ["S", 0.8257, 0.9179, 0.1197], ["W", 0.325, 0.585, 0.0567], ["S", 0.9914, 0.2513, 0.9927], ["S", 0.993, 0.2527, 0.1195], ["W", 0.491, 0.9173, 0.0567], ["S", 0.159, 0.5848, 0.9927], ["S", 0.1576, 0.5851, 0.1196], ["W", 0.4922, 0.4188, 0.0563], ["S", 0.1569, 0.0863, 0.9915], ["S", 0.1582, 0.085, 0.1186], ["W", 0.6586, 0.7517, 0.0562], ["S", 0.3268, 0.4203, 0.9933], ["S", 0.325, 0.4174, 0.1194], ["W", 0.8264, 0.085, 0.0566], ["S", 0.4913, 0.7514, 0.9931], ["S", 0.4922, 0.7513, 0.1201], ["W", 0.6582, 0.2516, 0.0561], ["S", 0.3243, 0.9168, 0.9929], ["S", 0.3242, 0.9189, 0.1194], ["W", 0.8254, 0.5847, 0.0555], ["S", 0.4919, 0.2533, 0.9928], ["S", 0.4907, 0.2505, 0.1192], ["W", 0.9912, 0.9183, 0.0555], ["S", 0.6583, 0.5851, 0.9925], ["S", 0.6605, 0.5855, 0.1188], ["W", 0.9919, 0.4183, 0.0559], ["S", 0.6597, 0.0838, 0.9943], ["S", 0.6588, 0.0851, 0.1196], ["Al", 0.1978, 0.3234, 0.3458], ["Al", 0.1343, 0.1404, 0.8716], ["O", 0.6594, 0.4611, 0.6589], ["O", 0.762, 0.4125, 0.7456], ["O", 0.521, 0.924, 0.5498], ["O", 0.0947, 0.3953, 0.3287], ["Al", 0.635, 0.0733, 0.3168], ["O", 0.8519, 0.5348, 0.3475], ["O", 0.1622, 0.088, 0.6233], ["O", 0.4466, 0.2078, 0.7182], ["Al", 0.8756, 0.3941, 0.7], ["O", 0.4487, 0.8553, 0.8445], ["O", 0.9083, 0.6778, 0.563], ["O", 0.924, 0.3947, 0.5261], ["Al", 0.4548, 0.7251, 0.8071], ["O", 0.0478, 0.2126, 0.6795], ["Si", 0.305, 0.1116, 0.5918], ["Al", 0.5931, 0.1151, 0.5402], ["Al", 0.8453, 0.0947, 0.6804], ["O", 0.5567, 0.5083, 0.7412], ["O", 0.4729, 0.7755, 0.7373], ["O", 0.9789, 0.0458, 0.8321], ["Al", 0.8636, 0.3394, 0.5962], ["Al", 0.7915, 0.9786, 0.8145], ["Al", 0.8512, 0.5724, 0.7892], ["O", 0.0309, 0.6133, 0.4414], ["O", 0.2973, 0.9134, 0.416], ["Al", 0.9298, 0.0927, 0.3004], ["O", 0.042, 0.1512, 0.5288], ["Al", 0.6956, 0.6294, 0.6917], ["O", 0.2615, 0.8398, 0.5106], ["O", 0.6765, 0.2756, 0.5801], ["O", 0.8608, 0.0589, 0.7488], ["O", 0.8859, 0.9254, 0.2854], ["O", 0.6604, 0.1197, 0.2502], ["O", 0.96, 0.4578, 0.2553], ["Al", 0.4224, 0.4344, 0.5499], ["O", 0.534, 0.2987, 0.2512], ["O", 0.4188, 0.2865, 0.5931], ["Al", 0.1907, 0.1769, 0.4909], ["O", 0.5317, 0.104, 0.7944], ["O", 0.6767, 0.9374, 0.663], ["O", 0.5181, 0.5548, 0.2228], ["Al", 0.1832, 0.5142, 0.5594], ["Al", 0.0074, 0.9243, 0.6557], ["Si", 0.0579, 0.3885, 0.2638], ["O", 0.2489, 0.0815, 0.5306], ["O", 0.722, 0.5535, 0.8404], ["O", 0.3173, 0.3463, 0.2932], ["O", 0.048, 0.3345, 0.5862], ["Al", 0.1156, 0.8415, 0.7298], ["O", 0.3176, 0.6855, 0.4063], ["O", 0.6098, 0.5121, 0.5495], ["O", 0.3115, 0.355, 0.4975], ["Al", 0.7177, 0.7835, 0.4229], ["Al", 0.996, 0.5986, 0.297], ["O", 0.1747, 0.6596, 0.588], ["O", 0.5972, 0.1855, 0.3592], ["Al", 0.9419, 0.2359, 0.5159], ["O", 0.7977, 0.6811, 0.7549], ["Al", 0.3412, 0.5556, 0.4415], ["O", 0.2875, 0.9307, 0.7465], ["O", 0.7656, 0.4262, 0.435], ["O", 0.0377, 0.6787, 0.7648], ["O", 0.4569, 0.5624, 0.8267], ["Si", 0.5162, 0.8803, 0.6876], ["O", 0.8341, 0.7751, 0.6551], ["Al", 0.366, 0.5085, 0.258], ["O", 0.4912, 0.1248, 0.4905], ["Al", 0.0902, 0.5595, 0.7893], ["Al", 0.7701, 0.6735, 0.529], ["Al", 0.5871, 0.3732, 0.7223], ["Si", 0.4389, 0.0659, 0.7404], ["Al", 0.4271, 0.2741, 0.3056], ["O", 0.0719, 0.1414, 0.3501], ["O", 0.3639, 0.0081, 0.604], ["Al", 0.042, 0.103, 0.7618], ["Al", 0.667, 0.925, 0.5201], ["O", 0.7162, 0.0629, 0.8475], ["Si", 0.5524, 0.0231, 0.846], ["Al", 0.8537, 0.7735, 0.3151], ["Al", 0.611, 0.387, 0.5958], ["O", 0.057, 0.9701, 0.7259], ["O", 0.1749, 0.2894, 0.7734], ["O", 0.2223, 0.556, 0.4911], ["Al", 0.7287, 0.8325, 0.6232], ["O", 0.4097, 0.7844, 0.638], ["O", 0.8018, 0.6972, 0.4589], ["O", 0.2323, 0.0686, 0.852], ["O", 0.5106, 0.0999, 0.8932], ["Al", 0.825, 0.074, 0.4132], ["O", 0.6985, 0.7028, 0.3567], ["Al", 0.3365, 0.7264, 0.3358], ["Al", 0.4003, 0.0245, 0.363], ["O", 0.7666, 0.1127, 0.538], ["O", 0.7179, 0.8089, 0.5504], ["Al", 0.4043, 0.6164, 0.6457], ["Al", 0.9158, 0.4267, 0.4566], ["O", 0.2029, 0.3159, 0.8803], ["Al", 0.6327, 0.624, 0.7996], ["O", 0.2823, 0.4988, 0.6865], ["Al", 0.0575, 0.9927, 0.3872], ["O", 0.9712, 0.2191, 0.2511], ["O", 0.7886, 0.0837, 0.345], ["O", 0.1733, 0.6959, 0.314], ["O", 0.8929, 0.9588, 0.416], ["O", 0.4215, 0.6256, 0.3165], ["O", 0.9041, 0.0121, 0.6254], ["Al", 0.0195, 0.6659, 0.6092], ["O", 0.5243, 0.028, 0.6957], ["Al", 0.3393, 0.8416, 0.5765], ["O", 0.2061, 0.4745, 0.2312], ["O", 0.5313, 0.6386, 0.4345], ["Al", 0.8962, 0.6412, 0.4104], ["O", 0.8224, 0.2389, 0.6607], ["O", 0.3222, 0.1093, 0.3345], ["O", 0.1847, 0.0684, 0.4388], ["Al", 0.1441, 0.369, 0.7165], ["Al", 0.2761, 0.4292, 0.8267], ["Al", 0.5097, 0.5566, 0.3651], ["O", 0.982, 0.808, 0.3702], ["O", 0.2451, 0.5729, 0.8096], ["O", 0.3504, 0.5301, 0.5812], ["O", 0.9244, 0.493, 0.6384], ["Al", 0.6845, 0.3768, 0.3703], ["O", 0.4651, 0.9204, 0.3309], ["O", 0.9146, 0.249, 0.4449], ["Al", 0.2203, 0.7318, 0.4502], ["O", 0.9426, 0.5023, 0.8339], ["O", 0.6783, 0.9275, 0.4501], ["O", 0.6638, 0.7987, 0.8105], ["O", 0.9174, 0.6955, 0.2664], ["Al", 0.0591, 0.1761, 0.6065], ["O", 0.0249, 0.427, 0.7376], ["O", 0.3194, 0.4272, 0.3945], ["O", 0.0825, 0.8071, 0.6577], ["Al", 0.3113, 0.0078, 0.4767], ["O", 0.5821, 0.6686, 0.6494], ["O", 0.5464, 0.4117, 0.3546], ["H", 0.9483, 0.7448, 0.2326], ["H", 0.7562, 0.1703, 0.2371], ["H", 0.573, 0.2392, 0.2421], ["H", 0.5452, 0.4836, 0.2197], ["H", 0.7017, 0.5147, 0.8762], ["H", 0.3197, 0.0863, 0.868], ["H", 0.895, 0.4151, 0.8535], ["H", 0.5348, 0.0851, 0.929]]}, "definitions": "The barrier for holes is the channel's valence edge less the insulator's, and that for electrons is the insulator's conduction edge less the channel's. By our own rule, the glass's valence edge passes over one filled level for every 20 anions, which in oxides usually puts it 0.2 to 0.7 eV under the highest, and with nitrogen can put it further. Its conduction edge passes over up to as many empty levels that are spread over fewer than ten atoms.", "run_times": ["r²SCAN and HSE06 on the channel in our DFT code, 2 runs (3 to 12 atoms): 22 to 28 s each on 16 vCPUs (AMD EPYC, Intel Xeon).", "melt, quench and vibrations of the glass with PET-MAD, 6 runs (125 atoms): 2,697 to 4,099 s each on 4 vCPUs (AMD EPYC).", "r²SCAN relaxation of the glass in our DFT code, 6 runs (125 atoms): 99 to 333 s each on 16 vCPUs (AMD EPYC, Intel Xeon).", "levels of the glass in our DFT code, once with HSE06 and twice with dielectric-dependent PBE0, 6 runs (125 atoms): 133 to 356 s each on 16 vCPUs (AMD EPYC, Intel Xeon).", "melt and quench of the film with PET-MAD, 16 runs (147 atoms): 881 to 2,013 s each on 4 vCPUs (Intel Xeon).", "relaxation of the sheet on the film with PET-MAD and D3, 16 runs (183 atoms): 630 to 2,398 s each on 4 vCPUs (AMD EPYC).", "r²SCAN+rVV10 relaxation of the stack in our DFT code, 16 runs (183 atoms): 53 to 1,229 s each on 16 vCPUs (AMD EPYC, Intel Xeon)."]}